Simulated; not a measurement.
{"formula": "Tb2NiMnO6", "space_group": "P2_1/c", "property": "phonon spectrum", "method": {"name": "harmonic phonons by finite displacements in r²SCAN+U", "program": "Our DFT code for the forces and phonopy 4.13 for the interpolation, with our own scripts for the force constants and sums", "known_error": "In our tests of r²SCAN on magnetic insulators, mostly with a U, the highest optical frequency at Γ, without any longitudinal shift, was typically 1% from the measured one and at worst 35% (17 crystals), and the entropy, which lacks the spins' part, up to 22% too low (4)."}, "notes": ["The force constants are from frozen waves at 8 distinct wavevectors, on a superlattice that is at least 10 Å across.", "The LO–TO splitting is from Born charges and ε∞ found by perturbation theory in our DFT code with PBEsol+U, on the crystal as relaxed in PBEsol+U, with a U of 3.9 eV on Mn and 6.2 eV on Ni, so the longitudinal modes and the highest frequency are less sure than the rest.", "The optical frequencies at Γ are without the shift of the longitudinal modes.", "The sums over the modes are given whether or not the crystal survives to each temperature, and leave out anharmonicity, thermal expansion and the spins' part.", "The sums also lack the part of the 4f electrons that are held in the core.", "An instability between the calculated wavevectors could be missed, as could a weak one to a uniform strain.", "The Debye temperature is that of a Debye spectrum with the same mean frequency, and can lie far from the usual one, which rests on the sound waves.", "The dispersion's lines are in the reciprocal axes of the conventional cell, and run from Γ up to the wave that doubles the primitive cell. A point with * is interpolated, which is least sure for the lowest branches, and can make a real mode imaginary. At ζ = 0 the longitudinal modes have their shift for that direction.", "Wavevectors q are in the reciprocal axes of the conventional cell.", "Our tests of these vibrations against measurement had no crystal with a partly filled 4f shell in the core.", "The remaining notes are on the crystal's structure and ground state.", "Tb is calculated as trivalent, with its 4f electrons held in the core, so their moment and levels are left out. Its PAW file is pslibrary's, regenerated with an added f projector that was set by agreement with VASP.", "Tb's filled 4f level can really lie above the anions' bands, and narrow the gap greatly.", "In our tests on oxides, the gap in r²SCAN with a U missed measured ones by 0.5 eV on average, and was about as often too wide as too narrow.", "r²SCAN+U can choose the wrong magnetic order, or give one to a crystal that really has none."], "values": {"has_imaginary_modes": false, "highest_frequency_cm-1": 673, "optical_frequencies_at_gamma_cm-1": [90, 108, 111, 119, 133, 136, 142, 155, 166, 177, 178, 180, 185, 197, 219, 259, 268, 271, 273, 275, 288, 295, 299, 308, 310, 324, 346, 350, 354, 369, 385, 410, 414, 414, 418, 430, 446, 461, 469, 484, 488, 493, 504, 511, 518, 522, 522, 530, 544, 547, 557, 567, 577, 598, 609, 639, 649], "highest_longitudinal_frequency_at_gamma_cm-1": 667, "frequencies_at_zone_boundary_cm-1": {"q = (0, 0, 1/2)": [68, 68, 77, 77, 109, 109, 118, 118, 137, 137, 149, 149, 178, 178, 190, 190, 226, 226, 265, 265, 265, 265, 282, 282, 291, 291, 308, 308, 341, 341, 351, 351, 383, 383, 411, 411, 413, 413, 445, 445, 479, 479, 489, 489, 508, 508, 513, 513, 530, 530, 538, 538, 549, 549, 562, 562, 649, 649, 662, 662], "q = (1/2, 1/2, 1/2)": [77, 77, 94, 94, 108, 108, 108, 108, 124, 124, 161, 161, 180, 180, 199, 199, 216, 216, 244, 244, 267, 267, 280, 280, 284, 284, 306, 306, 336, 336, 356, 356, 396, 396, 417, 417, 420, 420, 443, 443, 458, 458, 480, 480, 501, 501, 507, 507, 546, 546, 549, 549, 572, 572, 598, 598, 607, 607, 644, 644], "q = (1/2, 1/2, 0)": [83, 83, 88, 88, 100, 100, 107, 107, 136, 136, 140, 140, 204, 204, 205, 205, 237, 237, 250, 250, 250, 250, 263, 263, 286, 286, 295, 295, 335, 335, 370, 370, 388, 388, 408, 408, 428, 428, 445, 445, 459, 459, 477, 477, 502, 502, 511, 511, 540, 540, 545, 545, 570, 570, 578, 578, 638, 638, 650, 650], "q = (0, 1/2, 1/2)": [87, 87, 88, 88, 99, 99, 110, 110, 133, 133, 142, 142, 214, 214, 222, 222, 228, 228, 245, 245, 246, 246, 263, 263, 273, 273, 321, 321, 324, 324, 354, 354, 379, 379, 417, 417, 441, 441, 442, 442, 471, 471, 476, 476, 508, 508, 526, 526, 534, 534, 546, 546, 550, 550, 550, 550, 652, 652, 673, 673], "q = (0, 1/2, 0)": [87, 87, 92, 92, 113, 113, 121, 121, 129, 129, 132, 132, 178, 178, 225, 225, 225, 225, 235, 235, 258, 258, 268, 268, 293, 293, 317, 317, 331, 331, 342, 342, 391, 391, 406, 406, 436, 436, 451, 451, 470, 470, 476, 476, 507, 507, 518, 518, 535, 535, 542, 542, 556, 556, 584, 584, 644, 644, 653, 653], "q = (1/2, 0, 0)": [89, 92, 99, 100, 104, 108, 109, 113, 119, 122, 125, 136, 213, 217, 224, 225, 225, 231, 236, 238, 243, 259, 264, 273, 274, 278, 303, 318, 326, 344, 360, 372, 376, 377, 393, 399, 429, 433, 442, 457, 467, 474, 474, 477, 489, 508, 516, 520, 522, 539, 543, 548, 551, 556, 576, 578, 654, 656, 662, 672], "q = (1/2, 0, 1/2)": [89, 89, 93, 93, 96, 96, 120, 120, 122, 122, 146, 146, 186, 186, 217, 217, 227, 227, 241, 241, 259, 259, 271, 271, 293, 293, 305, 305, 328, 328, 371, 371, 379, 379, 400, 400, 429, 429, 454, 454, 459, 459, 481, 481, 497, 497, 511, 511, 529, 529, 547, 547, 571, 571, 584, 584, 645, 645, 655, 655]}, "dispersion_cm-1": {"(ζ, 0, 0)": {"ζ = 0": [0, 0, 0, 90, 108, 111, 119, 133, 136, 142, 155, 166, 177, 178, 184, 197, 201, 219, 259, 268, 271, 275, 284, 290, 299, 308, 310, 318, 324, 346, 350, 354, 369, 385, 410, 414, 414, 418, 430, 454, 469, 484, 488, 493, 504, 511, 518, 518, 522, 527, 532, 544, 547, 557, 570, 598, 609, 639, 649, 653], "ζ = 1/4*": [65, 67, 85, 104, 105, 107, 115, 124, 126, 130, 137, 153, 189, 194, 197, 201, 209, 222, 247, 254, 261, 271, 278, 280, 292, 298, 305, 312, 334, 336, 361, 366, 375, 382, 400, 402, 421, 421, 446, 454, 465, 473, 483, 489, 495, 504, 511, 521, 526, 538, 542, 546, 550, 560, 565, 584, 640, 648, 651, 664], "ζ = 1/2": [89, 92, 99, 100, 104, 108, 109, 113, 119, 122, 125, 136, 213, 217, 224, 225, 225, 231, 236, 238, 243, 259, 264, 273, 274, 278, 303, 318, 326, 344, 360, 372, 376, 377, 393, 399, 429, 433, 442, 457, 467, 474, 474, 477, 489, 508, 516, 520, 522, 539, 543, 548, 551, 556, 576, 578, 654, 656, 662, 672]}, "(0, ζ, 0)": {"ζ = 0": [0, 0, 0, 90, 108, 111, 120, 133, 136, 142, 155, 166, 177, 178, 180, 185, 203, 222, 259, 269, 271, 273, 282, 288, 295, 308, 310, 322, 330, 346, 350, 354, 370, 385, 414, 414, 415, 418, 446, 454, 461, 469, 488, 493, 502, 504, 518, 522, 522, 523, 530, 547, 556, 567, 577, 596, 609, 639, 649, 651], "ζ = 1/4*": [51, 54, 79, 93, 108, 111, 120, 129, 130, 138, 139, 152, 176, 184, 195, 204, 211, 215, 255, 260, 262, 264, 278, 282, 294, 301, 312, 318, 326, 343, 345, 348, 383, 390, 401, 408, 425, 431, 451, 452, 461, 474, 483, 485, 503, 504, 517, 519, 524, 533, 536, 552, 554, 559, 578, 593, 627, 641, 646, 657], "ζ = 1/2": [87, 87, 92, 92, 113, 113, 121, 121, 129, 129, 132, 132, 178, 178, 225, 225, 225, 225, 235, 235, 258, 258, 268, 268, 293, 293, 317, 317, 331, 331, 342, 342, 391, 391, 406, 406, 436, 436, 451, 451, 470, 470, 476, 476, 507, 507, 518, 518, 535, 535, 542, 542, 556, 556, 584, 584, 644, 644, 653, 653]}, "(0, 0, ζ)": {"ζ = 0": [0, 0, 0, 90, 108, 111, 119, 133, 136, 142, 155, 166, 178, 179, 184, 197, 207, 219, 259, 268, 271, 273, 275, 289, 299, 308, 310, 324, 325, 346, 350, 354, 369, 385, 410, 414, 416, 418, 430, 460, 469, 484, 488, 493, 494, 504, 511, 518, 522, 523, 530, 544, 547, 557, 568, 598, 609, 639, 649, 667], "ζ = 1/4*": [36, 41, 68, 88, 102, 107, 117, 128, 137, 140, 150, 160, 178, 179, 185, 196, 214, 227, 259, 267, 268, 271, 273, 288, 292, 304, 307, 315, 338, 342, 348, 355, 375, 386, 409, 410, 416, 416, 435, 455, 474, 483, 485, 493, 505, 506, 512, 514, 522, 531, 534, 541, 542, 557, 565, 575, 635, 645, 650, 668], "ζ = 1/2": [68, 68, 77, 77, 109, 109, 118, 118, 137, 137, 149, 149, 178, 178, 190, 190, 226, 226, 265, 265, 265, 265, 282, 282, 291, 291, 308, 308, 341, 341, 351, 351, 383, 383, 411, 411, 413, 413, 445, 445, 479, 479, 489, 489, 508, 508, 513, 513, 530, 530, 538, 538, 549, 549, 562, 562, 649, 649, 662, 662]}}, "density_of_states": {"bin_width_cm-1": 40, "percent_of_modes": [0, 2, 11, 7, 4, 7, 9, 7, 6, 5, 7, 8, 8, 9, 5, 1, 6]}, "mean_frequency_cm-1": 350, "mean_frequency_by_element_cm-1": {"Tb": 136, "Ni": 240, "Mn": 353, "O": 439}, "debye_temperature_of_the_mean_frequency_K": 671, "widest_gap_cm-1": 9, "branch_groups": [{"branches": 12, "range_cm-1": [0, 166], "kinetic_energy_percent": {"Tb": 85}}, {"branches": 44, "range_cm-1": [175, 598], "kinetic_energy_percent": {"O": 71, "Ni": 12, "Mn": 12}}, {"branches": 4, "range_cm-1": [607, 673], "kinetic_energy_percent": {"O": 91}}], "zero_point_energy_meV_per_atom": 65.1, "vibrational_free_energy_meV_per_atom": {"50 K": 65, "100 K": 63, "200 K": 55, "298 K": 39, "600 K": -47, "1000 K": -216}, "vibrational_entropy_J_per_K_mol_atoms": {"50 K": 1.2, "100 K": 4.5, "200 K": 12.2, "298 K": 19.1, "600 K": 34.2, "1000 K": 46.4}, "isochoric_heat_capacity_J_per_K_mol_atoms": {"50 K": 2.7, "100 K": 7.4, "200 K": 15.2, "298 K": 19.3, "600 K": 23.3, "1000 K": 24.3}, "isochoric_specific_heat_at_298_K_J_per_g_K": 0.365, "mean_on_site_force_constant_N_per_m": {"Tb": 225, "Ni": 222, "Mn": 469, "O": 198}, "rms_displacement_along_one_axis_at_298_K_Å": {"Tb": 0.064, "Ni": 0.06, "Mn": 0.053, "O": 0.072}, "rms_displacement_along_one_axis_at_0_K_Å": {"Tb": 0.03, "Ni": 0.037, "Mn": 0.033, "O": 0.053}, "rms_displacement_by_axis_at_298_K_Å": {"Tb": {"a": 0.066, "b": 0.061, "c": 0.065}, "Ni": {"a": 0.061, "b": 0.061, "c": 0.059}, "Mn": {"a": 0.054, "b": 0.053, "c": 0.053}, "O": {"a": 0.072, "b": 0.071, "c": 0.073}}}, "measured": ["Measured: highest zone-centre phonon 645 cm⁻¹ (polycrystal, Raman scattering)."], "structure": {"cell": {"a": 5.236, "b": 5.545, "c": 9.125, "beta": 124.62}, "sites": [["Tb", "4e", 0.2307, 0.0696, 0.7491], ["Ni", "2a", 0, 0, 0], ["Mn", "2d", 0.5, 0, 0.5], ["O", "4e", 0.1543, 0.1887, 0.4501], ["O", "4e", 0.2613, 0.7093, 0.4458], ["O", "4e", 0.3601, 0.0318, 0.2581]], "relaxed_in": "r²SCAN+U (U = 2.4 eV on Ni and 1.7 eV on Mn)", "starting_structure": "a calculated one from the Materials Project"}, "ground_state": {"method": "r²SCAN+U", "program": "our DFT code", "energy_above_hull_meV_per_atom": 0, "magnetic_order_without_4f_moments": "ferromagnetic"}, "notes_on_the_results": {"notes": ["The zone's boundary is listed only where a wave doubles the cell. The softest mode there has 70% of its kinetic energy on Tb and 14% on O, and moves the atoms mostly along a. Tb moves furthest.", "The forces are those of its calculated ferromagnetic order at 0 K."]}, "run_times": {"this_property": ["Our DFT code, r²SCAN+U single point, 145 runs (spin-polarised): from 24 s (20 atoms, 128 k-points) to 3.9 min (40 atoms, 4×4×4 k-mesh) on 16 vCPUs, summing to 3.6 h.", "Our DFT code, PBEsol+U single point, 2 runs (20 atoms, spin-polarised): 25 s (48 k-points) and 77 s (200 k-points) on 4 vCPUs (Intel Xeon 6975P-C).", "Our DFT code, PBEsol+U relaxation (20 atoms, 48 k-points, spin-polarised, 5 steps): 2.1 min on 4 vCPUs (Intel Xeon 6975P-C).", "Our DFT code, PBEsol+U single point with band energies (20 atoms, 200 k-points, bands at 116 k-points, spin-polarised): 54 s on 16 vCPUs (AMD EPYC).", "Our DFT code, PBEsol+U single point with band energies, 3 runs (20 atoms, 200 k-points, spin-polarised): from 53 s (bands at 6 k-points) to 2.3 min (bands at 10 k-points) on 4 vCPUs, summing to 4.2 min.", "Our DFT code, PBEsol+U DFPT permittivity and Born charges with their ground state (20 atoms, 72 k-points, 384-point k-mesh for the field's response in a reduced basis, spin-polarised): 6.0 min on 16 vCPUs (AMD EPYC).", "phonopy, phonon spectrum and thermal properties from given force constants (20 atoms): 6 s on 4 vCPUs (AMD EPYC).", "phonopy, phonon density of states from given force constants (20 atoms): 3 s on 4 vCPUs (AMD EPYC).", "phonopy, phonon dispersion from given force constants (20 atoms): 2 s on 4 vCPUs (AMD EPYC).", "Together these used 59 vCPU-hours."]}}